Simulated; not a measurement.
{"formula": "La2CoO5", "space_group": "P1", "property": "Bader charges", "method": {"name": "r²SCAN+U (U = 2.3 eV on Co), with Bader's analysis of the density", "program": "our DFT code", "known_error": "In our tests on over 100 crystals, our DFT code's and VASP's mean charges of an element differed by 0.01 e in the median, and by about 0.3 e at most, in perchlorates, where our DFT code's match a calculation with all the electrons."}, "notes": ["Sites are numbered by element in the order of the structure's list, and are given only where an element's atoms differ by 0.05 e or more.", "A Bader charge is not an oxidation state: in a salt it's usually smaller, and in an alloy it also counts how the atoms share the space.", "Our own script averages the atoms' charges, and gives any maximum of the density on a bond between two like atoms of a non-metal or metalloid to those atoms.", "The remaining notes are on the crystal's structure and ground state.", "In our tests on oxides, the gap in r²SCAN with a U missed measured ones by 0.5 eV on average, and was about as often too wide as too narrow.", "r²SCAN+U can choose the wrong magnetic order, or give one to a crystal that really has none."], "caution": "The crystal's structure or ground state is in some doubt; see the notes after the results.", "values": {"mean_charges_e": {"La": 2.18, "Co": 1.65, "O": -1.2}, "charges_of_unlike_sites_e": {"O1": -1.36, "O2": -1.23, "O3": -1.17, "O4": -1.23, "O5": -1.1, "O6": -1.23, "O7": -1.13, "O8": -1.17, "O9": -1.36, "O10": -1.17, "O11": -1.36, "O12": -1.13, "O13": -1.23, "O14": -1.11, "O15": -1.11, "O16": -1.1, "O17": -1.13, "O18": -1.36, "O19": -1.13, "O20": -1.17}, "mean_basin_volumes_Å3": {"La": 18.9, "Co": 9.0, "O": 14.9}}, "structure": {"cell": {"a": 4.068, "b": 10.886, "c": 11.041, "alpha": 90.03, "beta": 90.58, "gamma": 90.44}, "sites": [["La", "1a", 0, 0, 0], ["La", "1a", -0.0032, 0.5627, 0.2787], ["La", "1a", 0.0072, 0.063, 0.6483], ["La", "1a", 0.4865, 0.29, 0.1481], ["La", "1a", 0.5008, 0.8532, 0.4268], ["La", "1a", 0.5015, 0.79, 0.7785], ["La", "1a", 0.5062, 0.3529, 0.5001], ["La", "1a", 0.9888, 0.5, 0.9266], ["Co", "1a", 0.4422, 0.7173, 0.0768], ["Co", "1a", 0.5538, 0.2176, 0.8501], ["Co", "1a", 0.9446, 0.6356, 0.5766], ["Co", "1a", 0.9481, 0.1359, 0.3498], ["O", "1a", 0.0055, 0.902, 0.8087], ["O", "1a", 0.0066, 0.9811, 0.4148], ["O", "1a", 0.0057, 0.2209, 0.4881], ["O", "1a", 0.0102, 0.4814, 0.5123], ["O", "1a", 0.0184, 0.6646, 0.0823], ["O", "1a", 0.4805, 0.3713, 0.9139], ["O", "1a", 0.4898, 0.7225, 0.2344], ["O", "1a", 0.4913, 0.6322, 0.9385], ["O", "1a", 0.4941, 0.4504, 0.3086], ["O", "1a", 0.499, 0.1324, 0.9881], ["O", "1a", 0.5029, 0.9509, 0.6183], ["O", "1a", 0.5069, 0.2235, 0.6925], ["O", "1a", 0.5076, 0.8718, 0.0124], ["O", "1a", 0.523, 0.6886, 0.582], ["O", "1a", 0.5241, 0.1878, 0.3443], ["O", "1a", 0.9731, 0.1639, 0.8445], ["O", "1a", 0.9897, 0.6299, 0.7342], ["O", "1a", 0.9866, 0.4022, 0.1179], ["O", "1a", 0.9898, 0.1304, 0.1924], ["O", "1a", 0.9977, 0.7207, 0.4385]], "relaxed_in": "r²SCAN+U (U = 2.3 eV on Co)", "starting_structure": "a calculated one from the Alexandria database"}, "ground_state": {"method": "r²SCAN+U", "program": "our DFT code", "energy_above_hull_meV_per_atom": 92, "magnetic_order": "antiferromagnetic", "kind_of_order_is_decided_in_this_method": false}, "notes_on_the_results": {"notes": ["The remaining notes are on the crystal's structure and ground state.", "Started from a learned potential's guess instead, DFT relaxes the crystal into another form, with space group P1 and 15.28 Å³ per atom, which is 4 meV per atom lower.", "The magnetic order is undecided, since the lowest states are too close to rank with confidence."]}, "run_times": {"this_property": ["Our DFT code, r²SCAN+U single point with Bader charges (64 atoms, 48 k-points, spin-polarised): 19 min on 16 vCPUs (AMD EPYC)."]}}